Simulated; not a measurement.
{"formula": "MnNiPtAl", "space_group": "F-43m", "property": "magnetic ground state among collinear orders", "method": {"name": "r²SCAN", "program": "dft", "known_error": "On metals of V to Ni other than oxides and halides in our tests, it told rightly whether a magnet has a net moment or is an antiferromagnet in 82 of 96, made strong magnets' net moments 14% too large on average, and gave moments to 13 of 22 that have no magnetic order. Its competing phases and elements may have used any of our builds. Put on one zero, their energies agreed within 0.13 meV per atom in nine of ten, but about one magnetic run in fifty ended in another state."}, "notes": ["The moments are spins alone, and a site's is that within a sphere whose radius is about 0.4 of its atom's shortest bond.", "The values with spin–orbit coupling rest on a further run, with no atom moved and the spins started along c. All the others leave it out.", "Moments that are too large can reverse the polarisation's sign, as they do in iron.", "In our tests r²SCAN made most magnetic metals' net moments too large, a few by over half. A weak moment can be several times too large, and even a large one may not be real."], "caution": "Some of these results are doubtful; see the notes after them.", "structure": {"cell": {"a": 5.993}, "sites": [["Mn", "4a", 0, 0, 0], ["Ni", "4c", 0.25, 0.25, 0.25], ["Pt", "4d", 0.75, 0.75, 0.75], ["Al", "4b", 0.5, 0.5, 0.5]], "relaxed_in": "r²SCAN", "starting_structure": "a calculated one from the Open Quantum Materials Database"}, "values": {"magnetic_order": "ferromagnetic", "kind_of_order_is_decided_in_this_method": true, "net_moment_μB_per_formula_unit": 4.74, "magnetisation_T": 1.03, "site_moments_μB": {"Mn": 3.86, "Ni": 0.6, "Pt": 0.27}, "spin_polarisation_at_fermi_level_percent": -48, "with_spin_orbit": {"sizes_of_spin_moments_μB": {"Mn": 3.84, "Ni": 0.58, "Pt": 0.26}, "net_spin_moment_μB_per_formula_unit": 4.68}, "without_it_on_the_same_k_points": {"sizes_of_spin_moments_μB": {"Mn": 3.85, "Ni": 0.57, "Pt": 0.26}, "net_spin_moment_μB_per_formula_unit": 4.68}, "list_of_orders": [{"order": "parallel spins", "energy_meV_per_magnetic_atom": 0}, {"order": "spins opposed in 1/4 of the Mn–Mn pairs at 4.24 Å and half at 5.99 Å", "energy_meV_per_magnetic_atom": 29}, {"order": "spins opposed in 2/3 of the Mn–Mn pairs at 4.24 Å and 1/3 at 5.99 Å", "energy_meV_per_magnetic_atom": 43}, {"order": "spins opposed in half of the Mn–Mn pairs at 4.24 Å and all at 5.99 Å", "energy_meV_per_magnetic_atom": 44}]}, "ground_state": {"method": "r²SCAN", "program": "dft", "energy_above_hull_meV_per_atom": 28}, "notes_on_the_results": {"notes": ["By their coarse meshes of k-points, the list's energies can be several meV off.", "The polarisation is averaged over about 0.1 eV, and is negative since it favours the minority spin.", "In a separate calculation of its elastic constants at 0 K, a strain lowered the structure's energy, so it came out mechanically unstable. These values are for it undistorted.", "Another structure of this formula, one from Alexandria in space group I-4m2, lies 20 meV per atom below the crystal.", "This is the lowest state found from six collinear starts. The list's distances and energies, per Mn or Ni atom, are from rougher runs with fewer k-points, on the structure relaxed from parallel spins. With the two compared states relaxed and with the full k-points, the best other state of short period (spins opposed in half of the pairs at 4.24 Å and all at 5.99 Å) lies 41 meV per Mn or Ni atom higher. An order that turns over less often, as with two layers up and two down, or unevenly, as with one spin in four, lies closer to parallel spins, at +29 meV per Mn or Ni atom in the rougher runs, but isn't counted as the best other state. The list leaves out further states, from +53 up."]}}